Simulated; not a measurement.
{"property": "capture of carriers at a defect's level", "host": "wurtzite AlN", "formula": "AlN", "space_group": "P6_3mc", "defect": "Ca on a site of Al next to a vacancy of N", "symbol": "Ca_Al–v_N", "level": "(+2/+1)", "series": ["Capture at the levels of Ca_Al–v_N in wurtzite AlN", "Capture at the (+2/+1) level of Ca_Al in wurtzite AlN, alone and with a neighbouring defect", "Capture at the (+2/+1) level of v_N in wurtzite AlN, alone and with a neighbouring defect"], "method": "Every value is calculated by DFT, and not measured, in our plane-wave PAW DFT code. Each is under its method's name: the screened hybrid HSE06; DD-r²SCAN, which is r²SCAN with a share of 1/ε∞ = 0.236 of unscreened exact exchange; the middle-range hybrid HISS; or plain r²SCAN, whose gap is too narrow. The cell has 160 sites, on r²SCAN's lattice, with one mean-value k-point and smooth cutoffs centred on 480 eV (HSE06 and HISS) and 510 eV (DD-r²SCAN and r²SCAN). Each charge's start came from a search of many sites, shapes and spins in r²SCAN and HSE06, on an earlier build. HSE06 relaxed those starts. To find two states that a downhill path joins, one charge's structure is then given the other charge and relaxed. Each method relaxed both states at those spins, and followed each along the line through the minima, with closed shells kept unpolarised. Lower electronic states were searched for at both minima's structures, and not at the other points. The points take a looser SCF tolerance than the default, which moved a test's energy by under 0.2 meV. Where the carrier leaves its orbital on the defect, the difference of the two curves is extended as a straight line. Levels have Kumagai and Oba's correction (Phys. Rev. B 89, 195205), and count from that method's own band edges. The ions beyond the cell are added, as a second vibration that a point charge displaces, to the relaxation energies, Huang–Rhys factors, light, barriers and cross-sections. Cross-sections follow Alkauskas, Yan and Van de Walle (Phys. Rev. B 90, 075202), on each method's anharmonic curves. All take HSE06's electron–phonon coupling with the bands within 26 meV of the edge, uncorrected for the cell's charge, and a point charge's Sommerfeld factor at HSE06's harmonic mean mass. That analysis is by our own code. There is no spin–orbit coupling, dispersion term, vibrational entropy or narrowing of the gap by vibrations.", "lab_check": {"result": "This kind missed most of the marks that were set before it was compared with measurements. Only its levels passed. The figures are HSE06's, mostly for Si, Ge and GaN, and no gate oxide or silicon nitride was checked.", "levels": "Passed in HSE06 and DD-r²SCAN, and missed in the other two. 55 of 57 were found, and missed by 0.13 eV on average (10% of the gap), and by up to 0.67. DD-r²SCAN's missed by 0.13, HISS's by 0.18 and r²SCAN's by 0.28. Differences within a host missed by 0.14 eV, which is 90% of their mean size, though those over 0.2 eV had the right sign in 93% of pairs. The only three in oxides (Ga₂O₃ and ZnO) were all about 0.4 eV too shallow (34 to 71% of their depth). HSE06's gaps of GaN and AlN are 8% too narrow, and the other hybrids' 5 to 16% too wide. Oxides' gaps may be further off.", "relaxation_energies": "Missed. 20 were too large by 0.17 eV on average (53% of the measured mean), as an offset and not a factor, and the other hybrids' were larger still. In GaN about 0.07 eV of that comes from how the measured ones are defined. Changes within a host were good to 28%, and those over 0.1 eV had the right sign in 96% of pairs. Ten phonon energies were 37% too low, largely as they leave out the ions beyond the cell.", "light": "Missed. All 16 energies were too low, by 0.45 eV on average (17%; DD-r²SCAN's missed by 12% and HISS's by 11%) and by up to 1.3 in ZnO, though changes over 0.2 eV within a host all had the right sign. Ten widths in GaN were within 11% on average, but their order was unreliable.", "cross_sections": "Missed badly. 30 of 44 got a value. The 16 that release under three times their relaxation energy were off by a median factor of 10, and by up to 10⁵. The other 14 were off by a median factor of about 6,000, and by up to 10¹⁰ or more, nearly all too low, as were all 7 at attractive centres.", "barriers": "Missed. The cross-sections' own had a value for only 11, which missed by 0.02 eV on average, or as much as their size. Of the 16 classical barriers on the curves, 8 were under 0.1 eV, and the rest were 0.12 to 2.3 eV. So a high barrier or a small cross-section here doesn't show that the real capture is slow."}, "known_error": "A random sample, of 69 levels of 25 defects, was repeated in HSE06 in a cell about twice as large, at one k-point. In gaps over 2 eV the levels moved by 0.3% of the gap on average, the relaxation energies by 1.5% of their mean and the barriers by 5% of theirs. In narrower gaps those were 1.3%, 7% and 27%, the last mostly in a few cases. Cross-sections typically moved under twofold, but at worst by over 10⁵ (in Ge). By the later, fuller set of those repeats, about one in nine distances between the minima, and one in seven Huang–Rhys factors, moved by 10% or more. Searching 26 crossings in all coordinates changed their barriers by about 20% of their mean, and lowered 5 by over 0.1 eV. In a small cell, VASP's HSE06 repeated 172 sums of the two relaxation energies to 0.3% of their mean in the wider gaps, and to 0.5% in the narrower. In one more it ended in another electronic state, and was 55% higher. A barrier that rests on an extended curve is rough. Searching 61 defects again, with three times the random moves, found a lower state at 7 of their 183 stable charges (4%).", "definitions": "Q is the mass-weighted distance along the straight line from the higher charge's minimum (x = 0) to the lower's (x = 1). A charge's relaxation energy is its energy at the other's structure above its own minimum. Its phonon energy is from the cell's curvature along Q about that minimum, and its Huang–Rhys factor counts the phonons in its relaxation. A barrier on the curves is the least classical energy at which the two states meet, with the carrier at its band's edge. Tunnelling or a crossing off the line can make a real activation energy far lower, and a repulsive centre's field adds to it. Marcus's is (released − λ)²/4λ, for the mean relaxation energy λ, where the two are within twofold. A capture is inverted if it releases more than the final charge's relaxation energy. Light's energies are vertical ones, between the level and that band's edge. They're given where they lie in the gap and both charges keep the carrier on the defect, and don't show that it glows. A width is at half height, for a Gaussian. It takes one vibration along the line for all those in the cell, and so is narrower than they would give wherever soft and stiff ones both take part. A cross-section is for direct capture by many phonons alone, into one final structure, and is the coefficient over √(3kT/m), with the density-of-states mass. It leaves out capture through excited or hydrogen-like states, other vibrations, Auger capture and light, so a real one can be far larger. The carrier is taken to be in its band, though many oxides trap holes by themselves. A host's atom between the sites, with an empty site beside it, has sometimes just swung aside by about 1 Å, with its bonds whole. A small v is a vacancy.", "band_gap_eV": {"HSE06": 5.59, "DD-r²SCAN": 6.65, "HISS": 6.62, "r²SCAN": 4.91}, "level_above_valence_band_eV": {"HSE06": 1.48, "DD-r²SCAN": 1.9, "HISS": 1.92, "r²SCAN": 0.82}, "distance_between_the_minima_u½Å": {"HSE06": 2.68, "DD-r²SCAN": 2.6, "HISS": 2.61, "r²SCAN": 2.62}, "longest_move_of_an_atom_Å": {"HSE06": 0.31, "DD-r²SCAN": 0.3, "HISS": 0.31, "r²SCAN": 0.3}, "part_of_each_relaxation_energy_from_ions_beyond_the_cell_eV": 0.2, "states": [{"charge": 2, "net_spin_μB": 0, "structure_in_HSE06": "One Ca lies 0.41 Å from a 4-fold site of Al, with 4 N at 2.20 to 2.87 Å. A 4-fold site of N is empty, 1.49 Å from the Ca. Of the host's other atoms, these have drawn together: Al–N from 3.08 to 2.12 Å.", "relaxation_energy_eV": {"HSE06": 1.1, "DD-r²SCAN": 1.16, "HISS": 1.22, "r²SCAN": 1.01}, "phonon_energy_meV": {"HSE06": 32, "DD-r²SCAN": 34, "HISS": 34, "r²SCAN": 32}, "Huang_Rhys_factor": {"HSE06": 30.0, "DD-r²SCAN": 30.0, "HISS": 31.0, "r²SCAN": 27.0}}, {"charge": 1, "net_spin_μB": 1, "structure_in_HSE06": "A 4-fold site of N is empty, 1.61 Å from the Ca.", "relaxation_energy_eV": {"HSE06": 1.22, "DD-r²SCAN": 1.25, "HISS": 1.29, "r²SCAN": 1.18}, "phonon_energy_meV": {"HSE06": 37, "DD-r²SCAN": 38, "HISS": 39, "r²SCAN": 36}, "Huang_Rhys_factor": {"HSE06": 30.0, "DD-r²SCAN": 29.0, "HISS": 30.0, "r²SCAN": 29.0}}], "electron_capture": {"reaction": "Ca_Al–v_N(+2) + e⁻ → Ca_Al–v_N(+1)", "centre": "attractive", "energy_released_eV": {"HSE06": 4.12, "DD-r²SCAN": 4.75, "HISS": 4.7, "r²SCAN": 4.09}, "barrier_rests_on_an_extended_curve_in": "DD-r²SCAN and HISS", "barrier_on_the_curves_eV": {"DD-r²SCAN": "over 2.5", "HISS": "over 2.5"}, "Marcus's_barrier_eV": {"HSE06": 1.87, "DD-r²SCAN": "over 2.5", "HISS": 2.36, "r²SCAN": 2.05}, "emitted_light_eV": {"HSE06": 2.89, "DD-r²SCAN": 3.5, "HISS": 3.41, "r²SCAN": 2.91}, "its_width_at_0_K_eV": {"HSE06": 0.56, "DD-r²SCAN": 0.57, "HISS": 0.58, "r²SCAN": 0.55}, "absorbed_light_that_frees_the_carrier_eV": {"HSE06": 5.22, "DD-r²SCAN": 5.91, "HISS": 5.91}, "doubts_on_the_cross_section": "In HSE06 the capture releases over three times its relaxation energy, where one vibration gives far too little, and other routes usually take over. An attractive centre often captures much faster through its hydrogen-like states.", "direct_multiphonon_cross_section_at_300_K_cm²": {"HSE06": "under 1e-24", "DD-r²SCAN": "under 1e-24", "HISS": "under 1e-24", "r²SCAN": "under 1e-24"}, "in_HSE06": {"coupling_eV_per_u½Å": 0.078, "coupling_taken_at": "Ca_Al–v_N(+1)", "Sommerfeld_factor_at_300_K": 22.0}}, "hole_capture": {"reaction": "Ca_Al–v_N(+1) + h⁺ → Ca_Al–v_N(+2)", "centre": "repulsive", "energy_released_eV": {"HSE06": 1.48, "DD-r²SCAN": 1.9, "HISS": 1.92, "r²SCAN": 0.82}, "barrier_on_the_curves_eV": {"HSE06": 0.04, "r²SCAN": 0.01}, "Marcus's_barrier_eV": {"HSE06": 0.02, "DD-r²SCAN": 0.1, "HISS": 0.09, "r²SCAN": 0.02}, "emitted_light_eV": {"HSE06": 0.37, "DD-r²SCAN": 0.74, "HISS": 0.7}, "its_width_at_0_K_eV": {"DD-r²SCAN": 0.54, "HISS": 0.56}, "absorbed_light_that_frees_the_carrier_eV": {"HSE06": 2.7, "DD-r²SCAN": 3.15, "HISS": 3.21, "r²SCAN": 1.99}, "direct_multiphonon_cross_section_at_300_K_cm²": {"HSE06": 2.4e-19, "DD-r²SCAN": 2.1e-20, "HISS": 3.4e-20, "r²SCAN": 4e-19}, "its_range_among_the_hybrids_in_decades": 1.1, "in_HSE06": {"coupling_eV_per_u½Å": 0.0053, "coupling_taken_at": "Ca_Al–v_N(+2)", "Sommerfeld_factor_at_300_K": 0.0011, "coefficient_at_300_K_cm³_per_s": 2.2e-12, "cross_section_cm²": {"150 K": 2.6e-20, "450 K": 7e-19}, "its_activation_energy_near_300_K_eV": 0.07}}, "agreement_between_methods": {"the_level_lies": {"in the gap's lower half": "HSE06, DD-r²SCAN, HISS and r²SCAN"}, "the_lower_barrier_on_the_curves_is": {"the hole's": "HSE06, DD-r²SCAN, HISS and r²SCAN"}, "the_electron's_capture_is": {"inverted": "HSE06, DD-r²SCAN, HISS and r²SCAN"}, "the_hole's_capture_is": {"inverted": "HSE06, DD-r²SCAN and HISS", "not inverted": "r²SCAN"}, "range_of_λ_among_the_hybrids_as_percent_of_its_mean": 7}, "atoms_in_HSE06": {"orbital_that_takes_the_carrier": "By Löwdin's projections at x = 0.5 and one k-point, which can make like atoms differ, it has 22% on Al1 (mostly p), 22% on Al2 (mostly p), 12% on Ca1 (mostly s) and 6% on Al3 (mostly p), and 3% on the half of the atoms that is furthest from the defect.", "bonds_and_near_distances_that_change_most_Å_from_+2_to_+1": ["Al2–Al1 3.967 → 3.423", "Al2–Al3 4.131 → 3.756", "Al1–Al3 4.127 → 3.753", "Al3–N6 2.121 → 2.307", "Ca1–Al1 3.30 → 3.13", "Ca1–Al2 3.29 → 3.11", "Al4–Al3 2.595 → 2.677", "Al5–Al3 2.606 → 2.686", "Al6–Al3 2.608 → 2.687", "N4–Al1 1.800 → 1.847", "N5–Al2 1.801 → 1.847"], "shortest_distances_between_a_vacancy's_neighbours_Å": ["Al–Ca 3.29 → 3.11 (3.11 in the perfect crystal)", "Al–Ca 3.30 → 3.13 (3.11 in the perfect crystal)", "Al–Ca 3.38 → 3.32 (3.07 in the perfect crystal)", "Al–Al 3.97 → 3.42 (3.11 in the perfect crystal)", "Al–Al 4.13 → 3.75 (3.07 in the perfect crystal)", "Al–Al 4.13 → 3.76 (3.07 in the perfect crystal)"], "columns": "atom | place at x = 0, in Å from the defect's middle | move to x = 1, in Å | moments at x = 0 and 1, in μB | Bader charges likewise", "nearest_atoms": ["Ca1 | -0.62 0.37 0.19 | -0.09 0.05 0.03 | 0.00 0.17 | 1.45 1.40", "N1 | -0.91 2.50 -0.25 | -0.01 0.04 -0.01 | 0.00 0.00 | -2.38 -2.38", "N2 | -2.61 -0.47 -0.26 | -0.05 -0.01 -0.01 | 0.00 0.00 | -2.38 -2.38", "N3 | -0.90 0.52 2.44 | -0.01 0.00 0.04 | 0.00 0.00 | -2.39 -2.40", "Al1 | 0.63 -2.66 0.57 | 0.04 0.29 -0.10 | 0.00 0.20 | 2.41 2.10", "Al2 | 2.61 0.78 0.57 | -0.23 -0.18 -0.10 | 0.00 0.20 | 2.41 2.10", "Al3 | 0.63 -0.37 -2.87 | 0.01 -0.01 0.15 | 0.00 0.06 | 2.46 2.43", "N4 | -0.94 -3.06 -0.20 | 0.03 0.03 0.01 | 0.00 0.02 | -2.48 -2.48", "N5 | 2.17 2.34 -0.20 | -0.01 -0.04 0.01 | 0.00 0.02 | -2.48 -2.48", "N6 | 0.61 -0.36 -4.99 | 0.01 0.00 -0.03 | 0.00 0.00 | -2.52 -2.51", "Al4 | -1.03 0.59 -4.61 | 0.03 -0.02 0.02 | 0.00 0.00 | 2.48 2.48", "Al5 | 2.27 0.59 -4.65 | -0.02 -0.02 0.01 | 0.00 0.00 | 2.48 2.48", "Al6 | 0.62 -2.27 -4.65 | 0.01 0.02 0.01 | 0.00 0.00 | 2.48 2.48"]}, "curves_in_HSE06": {"columns": "x | Q in u½Å | the cell's energy in eV above its own minimum, of Ca_Al–v_N(+2) | of Ca_Al–v_N(+1). Brackets mark a point that the curve leaves out, as one charge's electrons are changing their state there or before it, and a dash one that wasn't obtained.", "points": ["-1.70 | -4.56 | 2.619 | (5.830)", "-1.26 | -3.38 | 1.410 | 4.542", "-0.83 | -2.22 | 0.601 | 3.107", "-0.40 | -1.06 | 0.137 | 1.901", "0.00 | 0.00 | 0.000 | 1.023", "0.25 | 0.67 | 0.055 | 0.593", "0.50 | 1.34 | 0.223 | 0.272", "0.75 | 2.01 | 0.506 | 0.070", "1.00 | 2.68 | 0.904 | 0.000", "1.36 | 3.63 | 1.662 | 0.152", "1.70 | 4.56 | 2.583 | 0.611", "2.06 | 5.51 | (3.617) | 1.404", "2.43 | 6.50 | – | 2.565"]}, "host_crystal": {"primitive_cell_Å": ["3.1071 0.0000 0.0000", "-1.5536 2.6908 0.0000", "0.0000 0.0000 4.9789"], "supercell_matrix": [[-4, 0, 0], [1, -2, 2], [2, 5, 0]], "nearest_image_Å": 12.4, "means_over_directions_in_r²SCAN": {"optical_permittivity": 4.24, "static_permittivity": 8.23, "mean_longitudinal_optical_phonon_meV": 113}, "masses_of_one_band_and_valley_in_HSE06": {"electron": {"density_of_states": 0.3, "harmonic_mean": 0.3}, "hole": {"density_of_states": 1.6, "harmonic_mean": 0.64}}}, "run_times": ["HSE06 relaxation and search for lower electronic states in our DFT code, 3 runs (159 atoms): 15 to 24 s each on one H100.", "HSE06 in our DFT code: both charges' relaxations, the points of both curves, and the searches for lower electronic states (159 atoms): 130 s on one H100.", "HSE06 relaxation of the perfect supercell, and band edges in the primitive cell, in our DFT code (160 atoms): 16 s on one H200.", "HSE06 electron–phonon couplings with the band edges in our DFT code (159 atoms): 81 s on one H100.", "DD-r²SCAN in our DFT code: both charges' relaxations, the points of both curves, and the searches for lower electronic states (159 atoms): 146 s on one H100.", "DD-r²SCAN relaxation of the perfect supercell, and band edges in the primitive cell, in our DFT code (160 atoms): 17 s on one H200.", "HISS in our DFT code: both charges' relaxations, the points of both curves, and the searches for lower electronic states (159 atoms): 181 s on one H100.", "HISS relaxation of the perfect supercell, and band edges in the primitive cell, in our DFT code (160 atoms): 34 s on one H200.", "r²SCAN in our DFT code: both charges' relaxations, the points of both curves, and the searches for lower electronic states (159 atoms): 552 s on 32 vCPUs (AMD EPYC 9755).", "r²SCAN relaxation of the perfect supercell, and band edges in the primitive cell, in our DFT code (160 atoms): 12 s on one H200."]}